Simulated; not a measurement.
{"material": "MnAs on β-Ga₂O₃(100)", "family": "contacts to zinc oxide and gallium oxide", "design": {"semiconductor": "beta-Ga2O3", "face": "(100)", "contact": "MnAs"}, "method": "Our DFT code. The contact is strained by up to 7% to fit the semiconductor's face, in up to eight orientations. For each, the learned potential PET-MAD searches where the two crystals end and how their outer atoms lie. Cells are ranked by its interface energy plus its energy for straining 1 nm of the contact. The lowest four, of those within 0.4 J/m² of the lowest, are relaxed in r²SCAN with PAW at 480 eV. Each alternates semiconductor and contact, with no vacuum and two interfaces, which are searched separately. Unless the face is polar, its barrier is the mean of the two. The electrostatic potential in the semiconductor's middle places the bulk's HSE06 band edges against r²SCAN's Fermi level, and the result is the mean over the cells. A cell's k-mesh is shifted to leave out the zone's centre and its other high-symmetry points, so that r²SCAN's narrow gap holds the Fermi level back less. VASP supplied the edges' small steps from the k-mesh to the true extrema, and the valence edge's rise by spin–orbit coupling.", "check_against_measurements": {"summary": "This method failed its comparison with measurements on such contacts. Against published electron barriers of 28 contacts on ZnO and β-Ga₂O₃, it was 0.57 eV off (root mean square), and 0.28 eV too low on average. The difference between two contacts was 0.75 eV off, which is worse than the 0.25 eV of predicting none, as it makes barriers vary with the metal far more than measured ones do. Compounds and interface energies are unchecked. That comparison came before the search was made to favour stoichiometric faces, and a rerun of most of its cases was still worse than predicting none. The calculated gaps of ZnO and β-Ga₂O₃ are only 2.50 and 4.19 eV, against a measured 3.35 (as quoted in Allen's thesis, University of Canterbury, 2008) and 4.88 (as quoted by Mock et al., Physical Review B 96, 245205, 2017), so hole barriers are probably too low. So these values are this method's, and aren't known to be a real contact's.", "properties": {}}, "no_result": "1 of its 1 cells gave no result, as their electrons didn't reach self-consistency, their distances or energies were impossible, or their runs were lost.", "run_times": ["structure search with the learned potential PET-MAD (111 atoms): 556 s on 16 vCPUs (AMD EPYC)."]}